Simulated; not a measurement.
{"formula": "Sr4ZrN4", "space_group": "P-1", "property": "electric field gradients and quadrupole couplings", "method": {"name": "r²SCAN", "program": "dft", "known_error": "In our tests on 74 crystals, 83 quadrupole couplings of various elements lay typically 10% from the measured ones, and within 25% four times in five, though small ones can be far off."}, "notes": ["The gradients are for atoms at rest. Vzz is the tensor's principal value of largest size. A coupling is the size of eQVzz/h, for the isotope's tabulated quadrupole moment Q (Stone, IAEA, INDC(NDS)-0833, 2021). A site's number counts its element's sites in the structure's order.", "The remaining notes are on the crystal's structure and ground state.", "The gap in r²SCAN is typically 20 to 30% too narrow, by our tests."], "caution": "Some of these results are doubtful; see the notes after them.", "values": {"sites": {"Sr1": {"Vzz_1e21_V_per_m2": 12.0, "asymmetry": 0.2, "isotope": "87Sr", "quadrupole_coupling_size_MHz": 88.6, "highest_NQR_line_MHz": 14.7}, "Sr2": {"Vzz_1e21_V_per_m2": -7.3, "asymmetry": 0.46, "isotope": "87Sr", "quadrupole_coupling_size_MHz": 53.9, "highest_NQR_line_MHz": 8.82}, "Sr3": {"Vzz_1e21_V_per_m2": -10.8, "asymmetry": 0.47, "isotope": "87Sr", "quadrupole_coupling_size_MHz": 79.6, "highest_NQR_line_MHz": 13.0}, "Sr4": {"Vzz_1e21_V_per_m2": 12.1, "asymmetry": 0.49, "isotope": "87Sr", "quadrupole_coupling_size_MHz": 89.0, "highest_NQR_line_MHz": 14.5}, "Zr": {"Vzz_1e21_V_per_m2": -7.08, "asymmetry": 0.45, "isotope": "91Zr", "quadrupole_coupling_size_MHz": 30.1, "highest_NQR_line_MHz": 8.72}, "N1": {"Vzz_1e21_V_per_m2": -1.86, "asymmetry": 0.06, "Vzz_axis": "at 23° to its shortest bond (to Zr)", "isotope": "14N", "quadrupole_coupling_size_MHz": 0.919, "highest_NQR_line_MHz": 0.703}, "N2": {"Vzz_1e21_V_per_m2": -1.87, "asymmetry": 0.96, "Vzz_axis": "towards a neighbouring Zr", "isotope": "14N", "quadrupole_coupling_size_MHz": 0.923, "highest_NQR_line_MHz": 0.913}, "N3": {"Vzz_1e21_V_per_m2": -2.48, "asymmetry": 0.2, "Vzz_axis": "at 16° to its shortest bond (to Zr)", "isotope": "14N", "quadrupole_coupling_size_MHz": 1.23, "highest_NQR_line_MHz": 0.982}, "N4": {"Vzz_1e21_V_per_m2": -3.25, "asymmetry": 0.48, "Vzz_axis": "towards a neighbouring Zr", "isotope": "14N", "quadrupole_coupling_size_MHz": 1.6, "highest_NQR_line_MHz": 1.4}}}, "structure": {"cell": {"a": 6.48, "b": 6.47, "c": 9.686, "alpha": 79.84, "beta": 71.52, "gamma": 67.68}, "sites": [["Sr", "2i", 0.0199, 0.2693, 0.4283], ["Sr", "2i", 0.0934, 0.7552, 0.1794], ["Sr", "2i", 0.2624, 0.2518, 0.0181], ["Sr", "2i", 0.4546, 0.2338, 0.6059], ["Zr", "2i", 0.3481, 0.7156, 0.7595], ["N", "2i", 0.1391, 0.516, 0.804], ["N", "2i", 0.2037, 0.9718, 0.6159], ["N", "2i", 0.3235, 0.4826, 0.3692], ["N", "2i", 0.3399, 0.8691, 0.9347]], "relaxed_in": "r²SCAN", "starting_structure": "a calculated one from the Materials Project"}, "ground_state": {"method": "r²SCAN", "program": "dft", "energy_above_hull_meV_per_atom": 0, "magnetic_order": "none"}, "notes_on_the_results": {"notes": ["By Löwdin's projections, N2's p orbital along the axis of Vzz holds 1.42 electrons, and the two across it 1.40 each on average; N3's p orbital along the axis of Vzz holds 1.44 electrons, and the two across it 1.39 each on average; N4's p orbital along the axis of Vzz holds 1.44 electrons, and the two across it 1.38 each on average. These counts move charge from anions to cations, so they compare only between sites with like neighbours, and to about 0.03 electron. In our tests an imbalance of under 0.2 electron followed the gradient poorly.", "Where the asymmetry is near 1, Vzz's sign and axis say little."]}, "run_times": {"this_property": ["r²SCAN single point with electric field gradients (18 atoms, 120 k-points): 15 s on 16 vCPUs (AMD EPYC).", "r²SCAN single point (18 atoms, 120 k-points): 19 s on 16 vCPUs (AMD EPYC).", "Together these used 9.1 vCPU-minutes."]}}